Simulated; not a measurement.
{"material": "amorphous SiO₂/largely crystalline HfO₂ with an oxide layer of 75% Pa and 25% Ga", "family": "dipole layers between amorphous silica and largely crystalline hafnia", "design": {"dopant": "Pa", "codopant": "Ga", "share": 25}, "added_cations_1e14_per_cm2": {"Ga": 1.81, "Pa": 5.44}, "method": "Learned potentials made this structure. NEP89 quenched the two films, and PET-MAD relaxed them, and then, with every mass set to 25 u, melted the middle of the stack at 5000 K, held it at 3200 K for 4.5 ps, cooled it to 1400 K in 9 ps and then to 100 K, and relaxed it. r²SCAN at 500 eV (PAW, Γ point, dipole correction) then relaxed it for up to 12 steps, towards 0.12 eV/Å. Atoms tagged 0 stayed where the potentials put them, and those tagged 2 moved as one body. The undoped stacks' and crystalline oxides' values were calculated beforehand in the DFT code, with the same PAW files. A threshold shift is the vacuum step of a blank, which is the same stack with a layer of HfO₂, less this stack's.", "check_against_measurements": "This method missed its check: for six elements, differences between mean shifts were 0.32 V off, where 0.25 was allowed and predicting no change gives 0.44. That supports a large change's direction, and not its size. The other quantities are unchecked. No measured shift was compared for Ga. No measured shift was compared for Pa.", "limits": "There is no silicon channel, gate metal or fixed charge, and the layer was put at the interface by hand. The potentials have no explicit long-range electrostatics. PET-MAD's energies favour large dipoles more than r²SCAN's do, so it probably exaggerates differences between layers. The slab's free faces can set its gap. The melt's height is fixed by an assumed volume for each oxide, which the added thickness mostly repeats.", "note": "This is one small glass. Its step scatters from glass to glass by 0.6 to 1.2 V, depending on the layer, so only the mean of many is a prediction. A state's shares are as the DFT code divides it among the atoms, and another division would give other shares.", "zero_of_the_shifts": "The blank only adds HfO₂ to HfO₂, which should shift nothing, yet its vacuum step lies 0.26 ± 0.05 V from that of the stack with no layer, for an unknown cause. So the zero of these shifts is unsure by about that much, and those from the blank were mostly more negative than the measured ones. This layer's mean shift is negative from the blank and positive from the stack with no layer, so the calculation doesn't show which way it moves a threshold.", "threshold_shift_of_all_cells_V": {"mean": -0.136, "standard_error": 0.065, "cells": 128, "mean_from_the_stack_with_no_layer": 0.129}, "r2SCAN": {"vacuum_step_hafnia_less_silica_eV": -1.399, "slab_gap_eV": 3.189, "highest_filled_state_shares": {"Si": 0.01, "O": 0.94, "Hf": 0.03, "Pa": 0.02, "Ga": 0.0}, "lowest_empty_state_shares": {"Si": 0.0, "O": 0.09, "Hf": 0.0, "Pa": 0.9, "Ga": 0.0}, "threshold_shift_V": -0.129, "largest_force_left_eV_per_angstrom": 0.111, "dopants": {"Ga": {"effective_coordination_number": 3.94, "oxygen_bond_angstrom": 1.859, "share_of_its_oxygens_on_Si": 0.38, "share_of_its_oxygens_on_Hf": 0.25}, "Pa": {"effective_coordination_number": 5.33, "oxygen_bond_angstrom": 2.181, "share_of_its_oxygens_on_Si": 0.41, "share_of_its_oxygens_on_Hf": 0.48}}, "Si_O_Si_bridges": 40, "oxygens_on_one_Si": 16, "O_O_bonds": 0}, "structure_from_the_learned_potentials": {"cell_angstrom": [10.5, 10.5, 30.0], "elements": "Si O O O O O O O O O Si O Si O O Si Si Si O O O O Si O O O O O Si O O Si O O O Si Si O O O O O O O O Si O Si O O Si Si Si O Si Si Si Si O O Si O O Si O O O Si O O Si O O O Hf Hf Hf O O Hf Hf O O O O Hf O O O Hf O O Hf O O O Hf O O Hf Hf Hf O Hf O O O O Hf O Hf O O O Hf Hf O O O O Hf O Hf O Hf O O O O Hf O O O O O O O Hf O O O O Hf Hf O Pa Ga O O O O O O O O O O Pa O O O Pa O Pa O O O Pa Pa Ga", "tags": "10111111100010110000100100100100111111000100100010111111100011001100011121121111111122221112121212122121122122222111212221212212122211211121122211111111111111111111111111", "positions_angstrom": [[6.581, 4.337, 11.777], [1.604, 3.578, 8.892], [8.846, 1.48, 10.177], [5.036, 1.516, 12.957], [3.302, 5.283, 13.346], [8.402, 9.539, 9.988], [7.342, 0.43, 12.309], [5.604, 4.715, 10.567], [5.214, 10.151, 11.02], [5.848, 6.997, 9.255], [1.526, 3.075, 7.359], [8.261, 9.441, 5.628], [8.169, 1.715, 11.629], [1.726, 1.472, 7.294], [9.36, 7.701, 12.065], [1.887, 1.31, 11.026], [8.939, 3.014, 6.274], [4.393, 4.19, 7.301], [9.164, 0.213, 7.751], [5.529, 4.785, 6.243], [2.852, 9.238, 17.302], [5.599, 0.946, 6.457], [9.341, 0.075, 6.134], [6.866, 2.115, 14.792], [7.541, 5.536, 7.812], [2.897, 3.779, 6.696], [2.638, 4.326, 15.775], [0.413, 10.182, 5.872], [8.28, 0.438, 9.072], [0.832, 0.358, 10.223], [4.138, 5.215, 8.534], [7.196, 8.347, 6.26], [10.016, 4.591, 10.362], [2.506, 10.193, 14.769], [3.282, 1.238, 10.175], [5.723, 0.102, 12.485], [1.348, 9.408, 9.704], [1.319, 2.786, 11.305], [1.435, 9.415, 8.112], [3.192, 10.084, 6.223], [8.231, 4.339, 5.571], [4.548, 4.845, 17.199], [5.116, 2.912, 7.997], [6.744, 0.899, 8.786], [8.516, 6.928, 9.897], [7.1, 5.345, 6.253], [7.702, 2.66, 7.298], [7.386, 6.855, 8.756], [2.85, 9.165, 10.261], [7.171, 6.848, 5.573], [1.04, 4.099, 10.351], [4.796, 5.908, 9.862], [1.237, 9.027, 17.586], [7.101, 2.872, 11.378], [4.009, 10.284, 9.977], [9.239, 8.272, 10.549], [1.411, 0.411, 13.836], [1.708, 10.411, 6.855], [7.702, 8.119, 7.79], [9.097, 1.572, 5.482], [5.584, 2.668, 13.933], [1.893, 5.276, 11.054], [4.488, 10.1, 8.452], [6.295, 1.896, 7.595], [0.278, 8.281, 10.054], [9.98, 0.659, 16.339], [5.653, 8.899, 6.278], [4.717, 10.113, 6.843], [10.487, 3.394, 6.785], [0.928, 1.896, 14.305], [2.75, 6.192, 12.1], [3.934, 6.644, 11.025], [4.732, 5.963, 24.517], [10.432, 5.438, 13.14], [5.085, 5.476, 19.049], [6.171, 9.466, 22.991], [10.308, 5.853, 18.85], [0.629, 5.985, 15.483], [3.88, 3.781, 19.457], [7.298, 0.714, 20.352], [2.291, 7.854, 20.366], [5.404, 9.574, 16.749], [1.494, 4.626, 18.591], [6.329, 5.832, 20.785], [2.29, 5.965, 24.466], [0.92, 2.466, 22.985], [9.983, 9.465, 24.517], [5.056, 0.716, 22.699], [1.12, 2.656, 16.947], [4.48, 5.348, 15.115], [5.965, 0.573, 18.993], [10.305, 7.716, 22.703], [4.274, 0.15, 18.17], [5.057, 7.714, 22.704], [1.096, 7.692, 18.656], [10.306, 4.216, 22.701], [6.286, 3.13, 16.808], [2.29, 2.466, 24.459], [6.763, 4.786, 15.782], [8.836, 4.214, 24.094], [6.174, 2.465, 22.996], [7.785, 4.289, 20.346], [9.983, 5.965, 24.517], [7.341, 7.669, 20.094], [5.721, 7.218, 15.407], [5.056, 4.214, 22.703], [2.332, 0.713, 22.504], [9.482, 3.724, 15.344], [0.922, 5.966, 22.991], [2.29, 9.469, 24.464], [3.584, 4.213, 24.092], [7.541, 2.468, 24.473], [7.584, 4.211, 22.51], [0.462, 8.617, 16.234], [2.27, 4.366, 20.417], [3.007, 3.282, 17.54], [7.584, 0.721, 22.51], [1.3, 2.506, 20.798], [7.583, 7.715, 22.509], [4.731, 9.464, 24.515], [3.584, 0.714, 24.089], [9.49, 3.914, 19.329], [6.17, 5.964, 22.993], [4.694, 3.234, 15.132], [3.585, 7.714, 24.093], [7.541, 9.469, 24.464], [0.971, 9.343, 20.957], [2.334, 4.217, 22.505], [8.16, 8.682, 18.549], [8.836, 7.715, 24.093], [9.984, 2.464, 24.514], [10.305, 0.715, 22.699], [3.544, 6.276, 20.123], [6.093, 7.177, 18.528], [4.732, 2.463, 24.518], [2.781, 1.478, 18.758], [9.094, 1.059, 19.668], [1.822, 0.544, 20.242], [7.541, 5.966, 24.466], [6.606, 9.366, 20.915], [8.807, 6.245, 20.192], [2.334, 7.715, 22.509], [0.921, 9.465, 22.989], [8.837, 0.715, 24.094], [7.922, 9.715, 15.42], [0.13, 7.608, 14.246], [9.358, 5.719, 11.652], [9.027, 6.016, 17.4], [1.921, 7.407, 12.841], [3.334, 9.626, 19.92], [9.191, 2.076, 12.811], [5.752, 4.103, 13.163], [0.775, 10.336, 18.5], [8.018, 2.207, 17.174], [6.74, 2.559, 20.904], [8.648, 7.046, 15.008], [4.601, 1.976, 17.213], [8.892, 1.088, 14.74], [5.365, 9.487, 13.574], [6.646, 4.143, 18.696], [3.23, 6.959, 15.454], [7.29, 8.198, 16.658], [0.03, 10.018, 13.75], [0.952, 4.105, 14.551], [1.049, 6.038, 20.825], [7.665, 5.42, 12.125], [2.166, 0.584, 12.427], [10.003, 1.994, 18.028], [4.058, 8.77, 15.185], [8.55, 5.299, 15.744]]}, "structure_after_r2SCAN": {"cell_angstrom": [10.5, 10.5, 30.0], "elements": "Si O O O O O O O O O Si O Si O O Si Si Si O O O O Si O O O O O Si O O Si O O O Si Si O O O O O O O O Si O Si O O Si Si Si O Si Si Si Si O O Si O O Si O O O Si O O Si O O O Hf Hf Hf O O Hf Hf O O O O Hf O O O Hf O O Hf O O O Hf O O Hf Hf Hf O Hf O O O O Hf O Hf O O O Hf Hf O O O O Hf O Hf O Hf O O O O Hf O O O O O O O Hf O O O O Hf Hf O Pa Ga O O O O O O O O O O Pa O O O Pa O Pa O O O Pa Pa Ga", "tags": "10111111100010110000100100100100111111000100100010111111100011001100011121121111111122221112121212122121122122222111212221212212122211211121122211111111111111111111111111", "positions_angstrom": [[6.609, 4.291, 11.777], [1.604, 3.578, 8.892], [8.859, 1.474, 10.166], [5.043, 1.457, 12.873], [3.347, 5.163, 13.257], [8.413, 9.531, 9.995], [7.36, 0.358, 12.304], [5.659, 4.703, 10.558], [5.236, 10.066, 10.992], [5.848, 6.997, 9.255], [1.526, 3.075, 7.359], [8.261, 9.441, 5.628], [8.187, 1.654, 11.625], [1.726, 1.472, 7.294], [9.376, 7.657, 12.067], [1.914, 1.298, 11.016], [8.939, 3.014, 6.274], [4.393, 4.19, 7.301], [9.164, 0.213, 7.751], [5.529, 4.785, 6.243], [2.908, 9.068, 17.163], [5.599, 0.946, 6.457], [9.341, 0.075, 6.134], [6.906, 1.97, 14.701], [7.541, 5.536, 7.812], [2.897, 3.779, 6.696], [2.688, 4.143, 15.631], [0.413, 10.182, 5.872], [8.28, 0.438, 9.072], [0.848, 0.372, 10.202], [4.138, 5.215, 8.534], [7.196, 8.347, 6.26], [10.018, 4.54, 10.368], [2.532, 10.03, 14.686], [3.32, 1.226, 10.19], [5.736, 0.029, 12.45], [1.348, 9.407, 9.698], [1.364, 2.78, 11.315], [1.435, 9.415, 8.112], [3.192, 10.084, 6.223], [8.231, 4.339, 5.571], [4.547, 4.679, 17.12], [5.116, 2.912, 7.997], [6.744, 0.899, 8.786], [8.519, 6.912, 9.895], [7.1, 5.345, 6.253], [7.702, 2.66, 7.298], [7.386, 6.855, 8.756], [2.846, 9.15, 10.263], [7.171, 6.848, 5.573], [1.05, 4.075, 10.346], [4.823, 5.885, 9.854], [1.306, 8.825, 17.502], [7.114, 2.813, 11.401], [4.015, 10.257, 9.973], [9.241, 8.254, 10.553], [1.417, 0.261, 13.79], [1.708, 10.411, 6.855], [7.702, 8.119, 7.79], [9.097, 1.572, 5.482], [5.625, 2.568, 13.875], [1.893, 5.285, 10.996], [4.488, 10.1, 8.452], [6.295, 1.896, 7.595], [0.282, 8.28, 10.065], [10.075, 0.515, 16.257], [5.653, 8.899, 6.278], [4.717, 10.113, 6.843], [10.487, 3.394, 6.785], [0.884, 1.717, 14.283], [2.783, 6.123, 12.068], [3.965, 6.613, 11.023], [4.836, 5.73, 24.41], [10.514, 5.414, 13.111], [5.154, 5.249, 18.95], [6.275, 9.233, 22.884], [10.383, 5.636, 18.75], [0.654, 5.78, 15.453], [3.952, 3.553, 19.348], [7.38, 0.479, 20.254], [2.385, 7.62, 20.27], [5.456, 9.323, 16.651], [1.581, 4.417, 18.494], [6.422, 5.599, 20.673], [2.395, 5.732, 24.359], [1.025, 2.232, 22.878], [10.087, 9.232, 24.41], [5.16, 0.483, 22.592], [1.142, 2.566, 16.81], [4.497, 5.194, 15.036], [6.038, 0.347, 18.896], [10.409, 7.482, 22.596], [4.35, -0.038, 18.061], [5.162, 7.481, 22.597], [1.207, 7.478, 18.546], [10.411, 3.983, 22.594], [6.378, 2.916, 16.725], [2.395, 2.233, 24.352], [6.798, 4.63, 15.768], [8.941, 3.981, 23.987], [6.278, 2.232, 22.888], [7.864, 4.059, 20.24], [10.087, 5.732, 24.41], [7.42, 7.431, 19.981], [5.71, 7.052, 15.306], [5.161, 3.981, 22.596], [2.436, 0.48, 22.396], [9.477, 3.579, 15.205], [1.026, 5.733, 22.884], [2.395, 9.236, 24.357], [3.688, 3.98, 23.984], [7.646, 2.235, 24.366], [7.689, 3.978, 22.403], [0.51, 8.423, 16.16], [2.35, 4.137, 20.309], [3.062, 3.093, 17.413], [7.688, 0.488, 22.403], [1.377, 2.275, 20.689], [7.688, 7.482, 22.402], [4.836, 9.231, 24.408], [3.689, 0.48, 23.982], [9.567, 3.701, 19.204], [6.275, 5.731, 22.886], [4.745, 3.074, 15.103], [3.69, 7.48, 23.986], [7.645, 9.236, 24.357], [1.075, 9.114, 20.848], [2.438, 3.984, 22.398], [8.213, 8.446, 18.425], [8.94, 7.482, 23.986], [10.089, 2.231, 24.407], [10.409, 0.482, 22.592], [3.642, 6.056, 20.041], [6.166, 6.95, 18.401], [4.836, 2.23, 24.41], [2.809, 1.268, 18.618], [9.162, 0.827, 19.555], [1.928, 0.316, 20.15], [7.646, 5.733, 24.359], [6.7, 9.127, 20.805], [8.898, 6.02, 20.097], [2.438, 7.482, 22.402], [1.026, 9.232, 22.882], [8.941, 0.482, 23.987], [7.964, 9.574, 15.352], [0.182, 7.427, 14.215], [9.385, 5.681, 11.646], [9.057, 5.817, 17.343], [1.986, 7.343, 12.846], [3.429, 9.411, 19.794], [9.236, 1.944, 12.796], [5.774, 4.04, 13.163], [0.837, 10.123, 18.414], [8.134, 2.006, 17.052], [6.832, 2.326, 20.792], [8.67, 6.875, 14.976], [4.688, 1.777, 17.136], [8.911, 0.877, 14.674], [5.361, 9.437, 13.559], [6.711, 3.91, 18.597], [3.222, 6.794, 15.371], [7.303, 7.985, 16.562], [0.054, 9.841, 13.702], [0.948, 3.911, 14.541], [1.139, 5.821, 20.715], [7.715, 5.341, 12.16], [2.177, 0.53, 12.398], [10.099, 1.763, 17.947], [4.056, 8.588, 15.1], [8.568, 5.124, 15.687]]}, "run_times": ["melt and quench of 2 cells with the learned potential PET-MAD, 64 runs (170 atoms): 2,707 to 6,638 s each on 4 vCPUs (AMD EPYC, Intel Xeon).", "r²SCAN relaxation, 128 runs (170 atoms): 291 to 1,567 s each on 16 vCPUs (AMD EPYC, Intel Xeon).", "HSE06 single point, 4 runs (170 atoms): 476 to 1,054 s each on 16 vCPUs (AMD EPYC, Intel Xeon)."]}